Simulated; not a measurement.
{"formula": "Ti7GaN2", "space_group": "Fm-3m", "property": "Bader charges", "method": {"name": "r²SCAN, with Bader's analysis of the density", "program": "our DFT code", "known_error": "In our tests on over 100 crystals, our DFT code's and VASP's mean charges of an element differed by 0.01 e in the median, and by about 0.3 e at most, in perchlorates, where our DFT code's match a calculation with all the electrons."}, "notes": ["Sites are numbered by element in the order of the structure's list, and are given only where an element's atoms differ by 0.05 e or more.", "A Bader charge is not an oxidation state: in a salt it's usually smaller, and in an alloy it also counts how the atoms share the space.", "Our own script averages the atoms' charges, and gives any maximum of the density on a bond between two like atoms of a non-metal or metalloid to those atoms.", "Electrons between the atoms, as in an electride, count as an atom's unless the density has a maximum there.", "The remaining notes are on the crystal's structure and ground state.", "r²SCAN can give a metal moments that are too large, or that the real one lacks, and can choose the wrong order."], "values": {"mean_charges_e": {"Ti": 0.83, "Ga": -1.66, "N": -2.08}, "charges_of_unlike_sites_e": {"Ti1": 0.09, "Ti2": 0.96}, "mean_basin_volumes_Å3": {"Ti": 13.2, "Ga": 24.7, "N": 11.7}}, "structure": {"cell": {"a": 8.257}, "sites": [["Ti", "4a", 0, 0, 0], ["Ti", "24d", 0, 0.25, 0.25], ["Ga", "4b", 0.5, 0.5, 0.5], ["N", "8c", 0.25, 0.25, 0.25]], "relaxed_in": "r²SCAN", "starting_structure": "a calculated one, made by putting other elements into a structure from the Materials Project or the Crystallography Open Database and relaxing it with the learned potential PET-OMat"}, "ground_state": {"method": "r²SCAN", "program": "our DFT code", "energy_above_hull_meV_per_atom": 71, "magnetic_order": "ferromagnetic"}, "run_times": {"this_property": ["Our DFT code, r²SCAN single point with Bader charges (10 atoms, 1,024 k-points, spin-polarised): 43 s on 4 vCPUs (AMD EPYC)."]}}